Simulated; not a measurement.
{"conductor": "Al (fcc)", "boundary": "Σ3 (112)[1-10] symmetric tilt boundary", "disorientation_deg": 60.0, "guest": "O", "series": ["The resistance that guests add to the Σ3 (112)[1-10] symmetric tilt boundary of Al (fcc)", "The resistance that O adds to conductors' grain boundaries"], "method": "Landauer transmission at zero bias between two semi-infinite perfect crystals, from plane-wave PAW DFT in our DFT code, in r²SCAN, PBEsol and LAK (the meta-GGA of Lebeda, Aschebrock and Kümmel), all on one structure. The junction's potential comes from a slab of 61 atoms, with about 15 Å or more of each crystal, k-points that span 38 Å or more, a Gaussian smearing of 0.1 eV and no search for lower electronic states. Each crystal's potential comes from a bulk run of its own. The plane waves fade out smoothly around 540 eV in r²SCAN, 510 eV in PBEsol and 570 eV in LAK. The conductance per area, G, is averaged over the electrons' energies at 300 K, with the atoms at rest, and is summed over 1,229 inequivalent k-points in r²SCAN, which the program refined. With G₁ and G₂ the perfect crystals' ballistic conductances, the specific resistance is 1/G − (1/G₁ + 1/G₂)/2, a formula that takes the arriving electrons' directions to be randomised. 1 fΩ m² is 10⁻¹⁵ Ω m². Those sizes and methods are of the cell with 5.12 guests per nm². The clean boundary has the same cutoffs, in its own repeat.", "structure_found_by": "The clean boundary is flat, ordered and at 0 K. 2,424 trials on interatomic potentials, ranked by the learned potential PET-MAD, proposed its forms. r²SCAN relaxed the best in a periodic bicrystal, whose boundaries are about 13 Å apart, and this is the lowest that ended soundly, or the simplest that ties with it. It was then set between two perfect crystals at r²SCAN's lattice, which were held at the offset of that bicrystal's grains, and r²SCAN relaxed the 20 Å between them again, in a slab with about 7 Å or more of each. At 1.28 guests per nm², a learned potential proposed the guest's sites, r²SCAN relaxed 7 of them, and the lowest sound one was taken. Each denser cell starts from that site in a smaller repeat, with no new search, so it needn't be the lowest form at its coverage, and whether it would form wasn't calculated. Every cell was relaxed as a bicrystal with guests at one of its two boundaries, whose grains could part and slide, and then between perfect crystals as the clean one was. The guests are an ordered array, and not a random one. The dilute guest had no moment over 0.1 μB, so no cell has spin.", "tests": "On 15 ordered grain boundaries in 11 conductors, 25 Å of each crystal in the slab changed the resistance by at most 0.5%. Relaxing a region about 10 Å thicker around each of those boundaries changed its resistance by at most 2%. As a second code, SIESTA with TBtrans repeated 200 of our smaller ordered boundaries in PBEsol, on the same structures and by the same formula. Of those, 95 had a guest, and 183 were drawn at random. It gave no result on 2 more. Our DFT code's whole resistance differed from SIESTA's by a median 1.3%, and by at most 20%. In seven null tests, in which the guest was the host's own atom in a shaken supercell, the resistance came within 1.5% of the clean boundary's, and our margin for a real change is twice that. Without the refined run, what the guests add in the main method moved by a median 0.2% of the clean boundary's resistance, and by at most 3%, in 51 cells of 19 cases. A null test at copper's coherent twin was then 3.6% off, so without that run the margin is 7% at a boundary that reflects under a tenth.", "lab_check": "We found no usable measurement of what a known amount of an impurity adds to a boundary's resistance. On elemental metals' clean boundaries this method missed its lab check, as in earlier studies, since real polycrystals resisted up to several times as much.", "the_dilute_site": {"about": "In r²SCAN, PBEsol and RPBE, on r²SCAN's structures, scaled to each method's lattice, at a fixed length and at 0 K. A negative energy favours the boundary over the guest's lowest site in the bulk. In 20 tests, twice the area moved such an energy by about 0.04 eV on average (3 to 6% of the mean size), and by 0.2 eV at most. The lab check above isn't of these energies.", "sort": "an added atom", "distance_from_the_boundary's_plane_A": 2.16, "segregation_energy_eV": {"r²SCAN": -0.24, "PBEsol": -0.12, "RPBE": -0.14}}, "by_coverage": [{"guests_per_nm2": 1.28, "guests'_spacing_along_their_rows_and_between_those_A": [8.9, 8.7], "doubts": ["Some of these results are doubtful; see the notes after them."], "results": {"r²SCAN": {"specific_resistance_fOhm_m2": 0.42, "conductance_per_fOhm_m2": 0.8887, "perfect_crystal's_ballistic_conductance_per_fOhm_m2": 1.42, "percent_of_channels_reflected": 37.3, "program's_estimate_of_the_k_sum's_error_in_the_conductance_percent": 0.8}, "PBEsol": {"specific_resistance_fOhm_m2": 0.366, "conductance_per_fOhm_m2": 0.9656, "perfect_crystal's_ballistic_conductance_per_fOhm_m2": 1.49, "percent_of_channels_reflected": 35.4, "program's_estimate_of_the_k_sum's_error_in_the_conductance_percent": 0.7}, "LAK": {"specific_resistance_fOhm_m2": 0.437, "conductance_per_fOhm_m2": 0.8652, "perfect_crystal's_ballistic_conductance_per_fOhm_m2": 1.39, "percent_of_channels_reflected": 37.8, "program's_estimate_of_the_k_sum's_error_in_the_conductance_percent": 0.8}}, "clean_boundary's_specific_resistance_fOhm_m2": {"r²SCAN": 0.339, "PBEsol": 0.296, "LAK": 0.351}, "added_resistance_fOhm_m2": {"r²SCAN": 0.081, "PBEsol": 0.07, "LAK": 0.086}, "added_as_percent_of_the_clean": {"r²SCAN": 24, "PBEsol": 24, "LAK": 24}, "agreement": "All 3 methods with a value have it raise the resistance, by 24%.", "in_r²SCAN": {"guest's_neighbours_within_1.25_times_its_shortest_bonds_A": {"Al": [1.85, 1.89, 1.91, 1.91]}, "widening_over_the_clean_boundary_A": 0.0, "grains'_slide_from_the_start_A": 0.26, "largest_change_in_a_distance_under_3.5_A_from_the_start_A": 0.16, "guest's_Bader_charge_e": "left out, as the program doubted its basins"}, "notes_on_the_results": {"doubts": ["In r²SCAN and PBEsol and LAK this cell or the clean one lacks the second, refined self-consistent run, so their difference is less sure."]}}, {"guests_per_nm2": 2.56, "guests'_spacing_along_their_rows_and_between_those_A": [5.6, 6.9], "doubts": ["Some of these results are doubtful; see the notes after them."], "results": {"r²SCAN": {"specific_resistance_fOhm_m2": 0.48, "conductance_per_fOhm_m2": 0.8425, "perfect_crystal's_ballistic_conductance_per_fOhm_m2": 1.41, "percent_of_channels_reflected": 40.4, "program's_estimate_of_the_k_sum's_error_in_the_conductance_percent": 0.7}, "PBEsol": {"specific_resistance_fOhm_m2": 0.431, "conductance_per_fOhm_m2": 0.9095, "perfect_crystal's_ballistic_conductance_per_fOhm_m2": 1.5, "percent_of_channels_reflected": 39.2, "program's_estimate_of_the_k_sum's_error_in_the_conductance_percent": 0.8}, "LAK": {"specific_resistance_fOhm_m2": 0.496, "conductance_per_fOhm_m2": 0.8216, "perfect_crystal's_ballistic_conductance_per_fOhm_m2": 1.39, "percent_of_channels_reflected": 40.8, "program's_estimate_of_the_k_sum's_error_in_the_conductance_percent": 0.7}}, "clean_boundary's_specific_resistance_fOhm_m2": {"r²SCAN": 0.339, "PBEsol": 0.296, "LAK": 0.351}, "added_resistance_fOhm_m2": {"r²SCAN": 0.141, "PBEsol": 0.135, "LAK": 0.145}, "added_as_percent_of_the_clean": {"r²SCAN": 42, "PBEsol": 46, "LAK": 41}, "agreement": "All 3 methods with a value have it raise the resistance, by 41% to 46%.", "in_r²SCAN": {"guest's_neighbours_within_1.25_times_its_shortest_bonds_A": {"Al": [1.85, 1.9, 1.91, 1.91]}, "widening_over_the_clean_boundary_A": 0.07, "grains'_slide_from_the_start_A": 0.27, "largest_change_in_a_distance_under_3.5_A_from_the_start_A": 0.22, "guest's_Bader_charge_e": "left out, as the program doubted its basins"}, "notes_on_the_results": {"doubts": ["In r²SCAN and PBEsol and LAK this cell or the clean one lacks the second, refined self-consistent run, so their difference is less sure."]}}, {"guests_per_nm2": 5.12, "guests'_spacing_along_their_rows_and_between_those_A": [2.8, 6.9], "doubts": ["Some of these results are doubtful; see the notes after them."], "results": {"r²SCAN": {"specific_resistance_fOhm_m2": 0.582, "conductance_per_fOhm_m2": 0.7755, "perfect_crystal's_ballistic_conductance_per_fOhm_m2": 1.41, "percent_of_channels_reflected": 45.1, "program's_estimate_of_the_k_sum's_error_in_the_conductance_percent": 0.7}, "PBEsol": {"specific_resistance_fOhm_m2": 0.533, "conductance_per_fOhm_m2": 0.8325, "perfect_crystal's_ballistic_conductance_per_fOhm_m2": 1.5, "percent_of_channels_reflected": 44.3, "program's_estimate_of_the_k_sum's_error_in_the_conductance_percent": 0.7}, "LAK": {"specific_resistance_fOhm_m2": 0.605, "conductance_per_fOhm_m2": 0.753, "perfect_crystal's_ballistic_conductance_per_fOhm_m2": 1.38, "percent_of_channels_reflected": 45.6, "program's_estimate_of_the_k_sum's_error_in_the_conductance_percent": 0.7}}, "clean_boundary's_specific_resistance_fOhm_m2": {"r²SCAN": 0.339, "PBEsol": 0.296, "LAK": 0.351}, "added_resistance_fOhm_m2": {"r²SCAN": 0.243, "PBEsol": 0.237, "LAK": 0.255}, "added_as_percent_of_the_clean": {"r²SCAN": 72, "PBEsol": 80, "LAK": 73}, "agreement": "All 3 methods with a value have it raise the resistance, by 72% to 80%.", "in_r²SCAN": {"guest's_neighbours_within_1.25_times_its_shortest_bonds_A": {"Al": [1.87, 1.92, 1.92, 1.94]}, "widening_over_the_clean_boundary_A": 0.11, "grains'_slide_from_the_start_A": 0.51, "largest_change_in_a_distance_under_3.5_A_from_the_start_A": 0.37, "guest's_Bader_charge_e": "left out, as the program doubted its basins"}, "notes_on_the_results": {"doubts": ["From its start at the searched site the grains slid by 0.5 Å, and neighbours' distances changed by up to 0.4 Å. So the boundary has changed its form, and the added resistance includes that.", "In r²SCAN and PBEsol and LAK this cell or the clean one lacks the second, refined self-consistent run, so their difference is less sure."]}}], "the_boundary": {"about": "In r²SCAN, for the clean boundary in the periodic bicrystal. A bond joins atoms within 3.41 Å. An atom is disturbed if its neighbours lie, as a root mean square, over a tenth of the shortest bond from their places in either grain.", "lattice_constants_A": [3.995, 3.995, 3.995], "energy_J_m2": 0.508, "excess_volume_A3_per_A2": 0.34, "repeat's_area_A2": 19.5, "the_boundary's_plane_is": "no mirror or glide plane", "disturbed_atoms_per_nm2": 30.7, "net_bonds_missing_per_nm2": 15.4, "shortest_distances_A": {"bicrystal": {"Al–Al": 2.7}, "bulk": {"Al–Al": 2.82}}}, "structure_at_5.12_guests_per_nm2": {"guest's_place_among_the_atoms_between_counted_from_0": 14, "repeat_in_the_plane_A": [[2.8246, 0.0, 0.0], [0.0, 6.9189, 0.0]], "lower_crystal": {"fills_the_heights_below_A": 3.615, "vectors_A": [[-2.8246, 0.0, 0.0], [0.0, -6.9189, 0.0], [1.4123, -2.3063, 0.8154]], "atoms_A": [["Al", 0.694, 2.645, 6.468]]}, "atoms_between_A": [["Al", 2.107, 2.65, 4.023], ["Al", 0.694, 0.344, 4.836], ["Al", 2.107, 4.962, 5.656], ["Al", 0.694, 2.65, 6.473], ["Al", 2.107, 0.348, 7.291], ["Al", 0.694, 4.959, 8.094], ["Al", 2.107, 2.652, 8.922], ["Al", 0.694, 0.34, 9.752], ["Al", 2.107, 4.956, 10.554], ["Al", 0.694, 2.65, 11.362], ["Al", 2.107, 0.326, 12.248], ["Al", 0.694, 4.923, 13.015], ["Al", 0.694, 1.81, 14.091], ["Al", 2.107, 3.914, 15.179], ["O", 0.694, 0.843, 15.775], ["Al", 0.694, 5.937, 16.193], ["Al", 2.107, 1.487, 16.905], ["Al", 0.694, 3.686, 17.768], ["Al", 2.107, 6.041, 18.564], ["Al", 0.694, 1.419, 19.372], ["Al", 2.107, 3.717, 20.209], ["Al", 0.694, 6.027, 21.004], ["Al", 2.107, 1.405, 21.823], ["Al", 0.694, 3.696, 22.654], ["Al", 2.107, 6.0, 23.447]], "upper_crystal": {"fills_the_heights_above_A": 23.865, "vectors_A": [[2.8246, 0.0, 0.0], [0.0, 6.9189, 0.0], [-1.4123, 2.3063, 0.8154]], "atoms_A": [["Al", 2.107, 3.68, 20.196]]}}, "run_times": ["r²SCAN relaxation between two leads, in our DFT code, 2 runs (42 to 43 atoms): 13 to 56 s each on 16 vCPUs (AMD EPYC, Intel Xeon 6975P-C).", "r²SCAN relaxation of a bicrystal and its third vector, in our DFT code, 2 runs (128 to 129 atoms): 37 to 90 s each on 32 vCPUs (AMD EPYC 9755).", "r²SCAN relaxation between two leads, in our DFT code (169 atoms): 168 s on 32 vCPUs (AMD EPYC 9755).", "r²SCAN transmission in our DFT code, 2 runs (121 to 241 atoms): 84 to 228 s each on one H100.", "PBEsol transmission in our DFT code, 2 runs (121 to 241 atoms): 60 to 235 s each on one H100.", "LAK transmission in our DFT code, 2 runs (121 to 241 atoms): 88 to 250 s each on one H100.", "r²SCAN transmission in our DFT code, 2 runs (60 to 61 atoms): 1,030 to 2,247 s each on 16 vCPUs (Intel Xeon).", "PBEsol transmission in our DFT code, 2 runs (60 to 61 atoms): 563 to 612 s each on 16 vCPUs (AMD EPYC 9755, Intel Xeon 6975P-C).", "LAK transmission in our DFT code, 2 runs (60 to 61 atoms): 934 to 1,064 s each on 16 vCPUs (AMD EPYC 9755, Intel Xeon).", "r²SCAN relaxation of a bicrystal and its third vector, in our DFT code, 4 runs (32 to 65 atoms): 29 to 178 s each on 16 vCPUs (AMD EPYC 9755, Intel Xeon).", "r²SCAN relaxation between two leads, in our DFT code (85 atoms): 10 s on one H100."]}